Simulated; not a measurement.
{"formula": "Sr2Pt6GeP", "space_group": "Pmmn", "property": "relaxed structure and formation energy", "method": {"name": "r²SCAN", "program": "our DFT code", "known_error": "On alloys and other crystals with few anions or none in our tests, it missed measured formation enthalpies by 0.05 eV per atom and volumes by 1.5% on average. Its competing phases and elements may have used any of our builds. Put on one zero, their energies agreed within 0.13 meV per atom in nine of ten, but about one magnetic run in fifty ended in another state."}, "notes": ["A learned potential took the relaxation's first steps, and DFT finished it. No distortion of lower symmetry was looked for, except any that an order of spins or orbitals brings, so the crystal may be unstable against one.", "The values with spin–orbit coupling rest on a further run, with no atom moved. All the others leave it out. In our tests on six compounds, our DFT code and VASP differed by 0.01 eV per atom on average in the coupling's effect on the formation energy.", "The hull is built from a list of measured and predicted phases of these elements, in the same method. Most of those were relaxed by a learned potential and then loosely by DFT, which in a few left the potential's cell as it was.", "In our tests the cohesive energies of 22 transition metals missed by 0.4 eV per atom on average, and a compound carries its elements' errors in proportion.", "The states at the Fermi level are averaged over about 0.1 eV.", "A label such as Pt1 counts that element's sites, in the structure's order.", "Our list of phases has no other structure of this formula, so none was compared."], "values": {"formation_energy_eV_per_atom": -0.845, "energy_above_hull_meV_per_atom": 36, "cohesive_energy_eV_per_atom": 5.34, "band_gap_eV": 0.0, "states_at_fermi_level_per_eV_per_atom": 0.43, "unenhanced_sommerfeld_coefficient_mJ_per_K2_per_mol_of_atoms": 1.01, "density_g_per_cm3": 12.2, "volume_Å3_per_atom": 19.73, "magnetic_order": "none", "formation_energy_with_spin_orbit_eV_per_atom": -0.798, "band_gap_with_spin_orbit_eV": 0.0, "states_at_fermi_level_with_spin_orbit_per_eV_per_atom": 0.43, "dimensions_of_bonding": 3, "is_polar": false, "nearest_neighbours_Å": {"Pt–P": 2.33, "Pt–Ge": 2.5, "Sr–Pt": 3.09}, "neighbours": {"Sr": "11 Pt at 3.09 to 3.51 Å and 2 Ge at 3.48 Å", "Pt1": "1 P at 2.38 Å, 1 Ge at 2.51 Å, 4 Pt (2 at 2.74 and 2 at 2.75 Å) and 3 Sr (2 at 3.11 and 1 at 3.22 Å)", "Pt2": "1 P at 2.33 Å, 1 Ge at 2.50 Å, 2 Pt at 2.77 and 2.85 Å and 4 Sr (2 at 3.09 and 2 at 3.20 Å)", "Pt3": "1 P at 2.48 Å, 1 Ge at 2.58 Å, 6 Pt at 2.74 to 2.85 Å and 4 Sr (2 at 3.37 and 2 at 3.51 Å)", "Ge": "6 Pt (2 at 2.50, 2 at 2.51 and 2 at 2.58 Å) and 4 Sr at 3.48 Å", "P": "6 Pt (2 at 2.33, 2 at 2.38 and 2 at 2.48 Å)"}, "lowest_mixture_of_other_formulas": [{"formula": "SrPt3Ge", "space_group": "Cmcm", "share_of_atoms": 0.5, "formation_energy_eV_per_atom": -0.825, "structure_is_by_analogy": true}, {"formula": "SrPt3P", "space_group": "P4/nmm", "share_of_atoms": 0.5, "formation_energy_eV_per_atom": -0.937, "structure_is_from": "our own calculations"}], "energy_above_that_mixture_meV_per_atom": 36}, "structure": {"origin_choice": 2, "cell": {"a": 5.626, "b": 8.629, "c": 8.13}, "sites": [["Sr", "4e", 0.25, 0.5124, 0.2202], ["Pt", "4e", 0.25, 0.5029, 0.6162], ["Pt", "4f", 0.0035, 0.25, 0.0256], ["Pt", "4f", 0.0032, 0.25, 0.5015], ["Ge", "2a", 0.25, 0.25, 0.7696], ["P", "2b", 0.25, 0.75, 0.7475]], "relaxed_in": "r²SCAN", "before_relaxation": {"source": "a calculated one from the Alexandria database", "space_group": "Pmmn", "origin_choice": 2, "cell": {"a": 5.685, "b": 8.733, "c": 8.161}, "sites": [["Sr", "4e", 0.25, 0.5133, 0.2207], ["Pt", "4e", 0.25, 0.5028, 0.6176], ["Pt", "4f", 0.0034, 0.25, 0.0271], ["Pt", "4f", 0.0037, 0.25, 0.5014], ["Ge", "2a", 0.25, 0.25, 0.7709], ["P", "2b", 0.25, 0.75, 0.746]]}}, "notes_on_the_results": {"notes": ["The formation energy is relative to fcc Sr (ferromagnetic in r²SCAN, unlike the real metal; the moments lower that metal by about 8 meV per Sr atom), fcc Pt, diamond Ge and black P (measured enthalpies usually start from red P or else from white P, which lies higher).", "No lower state came from starting with parallel spins."]}, "run_times": {"relaxation_and_ground_state": ["The learned potential PET-MAD, first guess at the structure, which DFT may not use (20 atoms): 19 s on 4 vCPUs (AMD EPYC).", "Our DFT code, r²SCAN single point, 2 runs (20 atoms): 37 s (24 k-points, spin-polarised) and 38 s (90 k-points, light settings) on 4 vCPUs (Intel Xeon).", "Our DFT code, r²SCAN single point, 3 runs (20 atoms): from 9 s (90 k-points, spin-polarised, light settings) to 37 s (250 k-points) on 16 vCPUs, summing to 62 s.", "Our DFT code, r²SCAN relaxation, 2 runs (20 atoms): 37 s (120 k-points, 6 steps) and 41 s (250 k-points, 4 steps) on 16 vCPUs (Intel Xeon).", "Our DFT code, r²SCAN single point with band energies (20 atoms, 120 k-points, bands at 135 k-points): 37 s on 16 vCPUs (Intel Xeon).", "Our DFT code, r²SCAN single point with density of states (20 atoms, 54 k-points, 432-point k-mesh for the density of states): 26 s on 16 vCPUs (Intel Xeon).", "Our DFT code, r²SCAN+SOC single point with density of states (20 atoms, 54 k-points, 432-point k-mesh for the density of states): 2.8 min on 16 vCPUs (Intel Xeon).", "Together these used 1.8 vCPU-hours."]}}